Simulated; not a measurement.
{"formula": "Ca2AuSb", "space_group": "P4/mmm", "property": "Bader charges", "method": {"name": "r²SCAN+rVV10, with Bader's analysis of the density", "program": "our DFT code", "known_error": "In our tests on over 100 crystals, our DFT code's and VASP's mean charges of an element differed by 0.01 e in the median, and by about 0.3 e at most, in perchlorates, where our DFT code's match a calculation with all the electrons."}, "notes": ["A Bader charge is not an oxidation state: in a salt it's usually smaller, and in an alloy it also counts how the atoms share the space.", "Our own script averages the atoms' charges, and gives any maximum of the density on a bond between two like atoms of a non-metal or metalloid to those atoms.", "Electrons between the atoms, as in an electride, count as an atom's unless the density has a maximum there.", "The values leave out spin–orbit coupling."], "structure": {"cell": {"a": 5.235, "c": 3.747}, "sites": [["Ca", "2e", 0, 0.5, 0.5], ["Au", "1a", 0, 0, 0], ["Sb", "1c", 0.5, 0.5, 0]], "relaxed_in": "r²SCAN+rVV10", "starting_structure": "a calculated one from the Alexandria database"}, "values": {"mean_charges_e": {"Ca": 1.39, "Au": -1.29, "Sb": -1.5}, "mean_basin_volumes_Å3": {"Ca": 14.2, "Au": 34.7, "Sb": 39.5}}, "ground_state": {"method": "r²SCAN+rVV10", "program": "our DFT code", "energy_above_hull_meV_per_atom": 117, "magnetic_order": "none"}, "notes_on_the_results": {"notes": ["The remaining notes are on the crystal's structure and ground state.", "The crystal's relaxation began in space group P4mm with 4 atoms in the primitive cell, and ended within 0.03 Å of the higher symmetry of space group P4/mmm.", "Another structure of this formula, one from our own calculations in space group P2_1/m, lies 116 meV per atom below the crystal."]}, "run_times": {"this_property": ["Our DFT code, r²SCAN+rVV10 single point with Bader charges (4 atoms, 1,944 k-points): 48 s on 4 vCPUs (Intel Xeon)."]}}